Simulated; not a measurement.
{"formula": "ZrTaP", "space_group": "Pnma", "property": "orbital make-up of the electronic states", "method": {"name": "r²SCAN, with Löwdin's projections of the states", "program": "our DFT code", "known_error": "In our tests on 61 crystals, our DFT code and VASP agreed within 0.05 eV on a centre and 1 point on a share nine times in ten, but another choice of orbitals often changes a share by 10 to 60% of itself, and typically moves a centre by 0.1 eV, or by 0.3 for an early metal's d and 0.7 for a metal's p."}, "notes": ["Our DFT code projects the states on free atoms' orbitals, made orthogonal by Löwdin's method, and our own script averages over energy, so counts and shares are approximate.", "A shell's centre is the mean energy of the middle 80% of its filled states, over all its element's atoms, and its marks are the means around their 10% and 90% points. Its count includes its share of the bonds, so a formally empty shell has one too.", "Energies are from the Fermi level, and states are counted down to −17 eV. A shell may have gaps between its marks, so its centre is a mean and needn't be a level. Weight in a distant band can pull a mark far out, and the centre too.", "Densities of states are of both spins, and are converged to about 5%, except beside narrow peaks and in dips. Those at the Fermi level are averaged over about 0.1 eV, so beside a steep edge they take in its tail.", "The rest of the states lies in shells that aren't named, such as most elements' outer s, or in no orbital, as between the atoms. Most metals' empty p shells aren't projected on, so their neighbours' counts and shares take in part of that weight.", "These states are calculated without spin–orbit coupling, which would split Ta 5d."], "values": {"filled_shells": {"Zr 4d": {"electrons_per_atom": 3.2, "centre_eV": -2.67, "lower_mark_eV": -7.0, "upper_mark_eV": -0.8}, "Ta 5d": {"electrons_per_atom": 4.2, "centre_eV": -2.76, "lower_mark_eV": -6.8, "upper_mark_eV": -1.0}, "P 3p": {"electrons_per_atom": 3.6, "centre_eV": -4.99, "lower_mark_eV": -6.6, "upper_mark_eV": -2.9}}, "states_at_the_fermi_level_per_eV_per_atom": 0.45, "mean_states_per_eV_per_atom_in_ranges_from_the_fermi_level": {"−1.5 to 0 eV": 0.44, "−0.3 to 0 eV": 0.36, "0 to 0.3 eV": 0.4, "0 to 1.5 eV": 0.57}, "shares_at_the_fermi_level_percent": {"Zr 4d": 46, "Ta 5d": 39, "P 3p": 7, "the rest": 8}, "states_at_the_fermi_level_per_eV_per_atom_of_its_element": {"Zr 4d": 0.62, "Ta 5d": 0.52, "P 3p": 0.087}}, "structure": {"cell": {"a": 6.886, "b": 3.562, "c": 8.295}, "sites": [["Zr", "4c", 0.0324, 0.25, 0.1687], ["Ta", "4c", 0.1396, 0.25, 0.5597], ["P", "4c", 0.2634, 0.25, 0.8568]], "relaxed_in": "r²SCAN", "starting_structure": "a calculated one, made by putting other elements into a structure from the Materials Project or the Crystallography Open Database and relaxing it with the learned potential PET-OMat"}, "ground_state": {"method": "r²SCAN", "program": "our DFT code", "energy_above_hull_meV_per_atom": 0, "magnetic_order": "none"}, "notes_on_the_results": {"notes": ["Within 1.5 eV of the Fermi level the density of states, per eV and atom and averaged over about 0.1 eV, is highest (1.04) at the lower end of that range. Within 1.5 eV of the Fermi level it is lowest (0.21) at −0.60 eV."]}, "run_times": {"this_property": ["Our DFT code, r²SCAN single point with density of states (12 atoms, 250 k-points, 1,440-point k-mesh for the density of states): 34 s on 16 vCPUs (AMD EPYC)."]}}